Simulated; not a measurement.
{"fragment": "dmap", "formula": "C5H12NO", "abbreviations": {"dmap": "1-dimethylamino-2-propoxide, C5H12NO"}, "face": "δ-Ni₂Si(100)", "about": "Part of a network of reactions for the thermal atomic layer deposition of Ni2Si on itself. The slab was cut from the crystal at rev-vdW-DF2's lattice (a = 5.016, b = 3.715, c = 7.040 Å), and is 6.9 Å thick, with its lowest 44% of atoms held and Ni outermost. In rev-vdW-DF2 it had the lowest surface energy, by only 1 to 3%, of 57 endings of 9 low-index faces that aren't polar, each in its smallest cell, at chemical potentials midway between those of the film's equilibria with its two neighbouring solids. In rev-vdW-DF2's tests of this slab with Cl, CO and an adatom, a finer k-mesh than the energies' moved an energy of adsorption by up to 0.007 eV (0.5%), a wider cell (where the site was the same) by 0.009 eV (0.7%), and more held layers by 0.07 eV (5.0%), where the percentages are of those energies' mean size. The film is taken to be this form of the crystal, though it may grow in another, or be amorphous.", "method": "Plane-wave PAW DFT. rev-vdW-DF2 made the structures and vibrations, from starts that learned potentials proposed, and r²SCAN+rVV10, optB88-vdW and RPBE are single points on those structures. optB88-vdW is close kin to rev-vdW-DF2, so their agreement shows little, and RPBE has no dispersion, so it binds large fragments too weakly. A star marks what is adsorbed. Each fragment is alone in its cell on a clean face, where a film that grows is crowded and rough. Energies are electronic, with no zero-point energy unless they say so. The slab is Ni48Si24, with its lowest 32 atoms held, in a cell of 1.05 nm² by 25 Å, with a dipole correction. Its k-mesh is 2×2 shifted for structures and 3×3 for energies, which are extrapolated from a Gaussian smearing of 0.2 eV. Each energy had a search for lower electronic states. rev-vdW-DF2's also tested for a magnet, and the other methods have spin only where it found one. Free molecules and solids were relaxed in rev-vdW-DF2 too, in cells and meshes of their own, and each method has one cutoff for them and the slab. Atoms count as bonded within 1.22 times the sum of their covalent radii plus 0.1 Å, and hollows of different stacking aren't told apart. Wavenumbers are with the slab held still, so by the reduced mass the stretch of a bond to one of its atoms is too low, by up to about half where that atom is much the lighter.", "search": "The learned potential PET-MAD relaxed 112 starts, which were made by docking it at random sites. It then tried 96 changes to the lowest. Another learned potential relaxed 144 more starts. DFT relaxed 5 of the proposed structures.", "known_errors": ["Against 9 binding energies of H, O and small molecules on Ru, Rh and Ir, derived from measurements, the mean absolute error was 0.33 eV (29% of the mean size) in rev-vdW-DF2, 0.49 (43%) in r²SCAN+rVV10, 0.33 (29%) in optB88-vdW and 0.29 (25%) in RPBE. In rev-vdW-DF2, all of them were too strong. RPBE's error is mostly that of NH₃ and two alkanes, which it binds too weakly or not at all. In rev-vdW-DF2, 7 differences between them of over 0.2 eV (0.61 on average) were 25% off, and 100% had the right sign. So rev-vdW-DF2 missed our pass mark (0.2 eV and 25%, with differences under 50% off and 85% right in sign). Trends between faces are barely tested. No measured case had a halogen, a precursor or a large ligand, or was on Mo or a compound.", "A random 75 early fragments were searched again, about three times as hard and from another seed. In rev-vdW-DF2 that found a state over 0.1 eV lower (3% of a mean formation energy) in 6 of them, by at most 0.8 eV. The larger ones among them had had about 50 to 65 starts on PET-MAD, where later ones have 112."], "first_starts_that_became_something_else_on_PET-MAD": {"CH3N(CH3)CH2C(CH3)O* + H*": 9, "CH3N(CH2)CH3* + CH3CHO*": 2}, "formation_energy_eV": {"reaction": "5 CH4(g) + H2O(g) + NH3(g) → dmap* + 6.5 H2(g)", "rev-vdW-DF2": 2.61, "r²SCAN+rVV10": 2.89, "optB88-vdW": 2.46, "RPBE": 5.24, "range": "2.78 eV, 84% of their mean size (0.43 eV without RPBE)", "signs": "agree"}, "in_rev-vdW-DF2": {"bonded": "O to 1 Ni and 1 Si; N to 1 Ni", "bonds_to_the_slab_Å": {"O7–Si(s)": [1.78], "O7–Ni(s)": [2.03], "N11–Ni(s)": [2.06]}, "own_bonds_Å": {"C1–C5": 1.52, "C5–O7": 1.46, "C5–C8": 1.54, "C8–N11": 1.5, "N11–C12": 1.48, "N11–C16": 1.49}, "bader_charge_e": -0.66, "bader_charges_e": {"C1": 0.03, "C5": 0.44, "O7": -1.25, "C8": 0.28, "N11": -0.91, "C12": 0.29, "C16": 0.29}, "work_function_eV": {"clean": 4.95, "with_it": 3.72}, "d_band_centre_of_the_bonded_atoms_when_clean_eV": -1.34, "largest_move_of_a_slab_atom_Å": 0.13, "wavenumbers_cm-1": "66 81 102 128 185 193 216 248 252 290 296 327 347 426 451 471 522 580 825 835 892 905 972 995 1022 1081 1087 1109 1137 1165 1212 1264 1285 1313 1352 1363 1388 1404 1419 1425 1429 1430 1442 1443 1450 2876 2885 2890 2891 2927 2934 2999 3003 3005 3010 3034 3044", "poses_and_their_eV_above_it_on_the_structures_mesh": [["O to 1 Ni and 1 Si; N to 1 Ni", 0.0], ["O to 2 Ni and 1 Si; N to 1 Ni", 0.32]], "structure_Å": "C1 0.00 0.00 2.95; H2 0.88 -0.22 3.57; H3 -0.33 -0.93 2.46; H4 -0.81 0.35 3.61; C5 0.33 1.05 1.91; H6 -0.57 1.24 1.28; O7 1.36 0.50 1.04; C8 0.82 2.38 2.51; H9 1.87 2.53 2.20; H10 0.80 2.32 3.61; N11 0.06 3.61 2.11; C12 -1.32 3.54 2.65; H13 -1.85 2.68 2.22; H14 -1.86 4.45 2.36; H15 -1.29 3.44 3.75; C16 0.75 4.76 2.75; H17 0.20 5.68 2.52; H18 0.78 4.62 3.85; H19 1.77 4.85 2.35; Si(s) 1.09 -0.09 -0.61; Ni(s) 2.71 1.62 0.01; Ni(s) 0.01 4.01 0.09"}, "run_times": ["a search for a fragment's poses with the learned potential PET-MAD (91 atoms): 807 s on 16 vCPUs (Intel Xeon).", "relaxations with a learned potential, and not DFT (91 atoms): 30 s on one shared H100.", "rev-vdW-DF2 relaxation of a slab, 6 runs (72 to 91 atoms): 23 to 387 s each on 16 vCPUs (AMD EPYC, Intel Xeon).", "rev-vdW-DF2 single point on a slab, with a search for lower electronic states, 3 runs (72 to 91 atoms): 17 to 291 s each on 16 vCPUs (AMD EPYC).", "r²SCAN+rVV10 single point on a slab, with a search for lower electronic states, 2 runs (72 to 91 atoms): 100 to 169 s each on 16 vCPUs (AMD EPYC).", "optB88-vdW single point on a slab, with a search for lower electronic states, 2 runs (72 to 91 atoms): 37 to 61 s each on 16 vCPUs (AMD EPYC).", "RPBE single point on a slab, with a search for lower electronic states, 2 runs (72 to 91 atoms): 30 to 53 s each on 16 vCPUs (AMD EPYC, Intel Xeon).", "rev-vdW-DF2 force constants of an adsorbate by finite differences in the DFT code, 4 runs (91 atoms): 336 to 1,729 s each on 16 vCPUs (AMD EPYC, Intel Xeon)."]}